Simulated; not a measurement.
{"material": "amorphous SiO₂/largely crystalline HfO₂ with an oxide layer of 75% Eu and 25% Ga", "family": "dipole layers between amorphous silica and largely crystalline hafnia", "design": {"dopant": "Ga", "codopant": "Eu", "share": 75}, "added_cations_1e14_per_cm2": {"Eu": 5.44, "Ga": 1.81}, "method": "Learned potentials made this structure. NEP89 quenched the two films, and PET-MAD relaxed them, and then, with every mass set to 25 u, melted the middle of the stack at 5000 K, held it at 3200 K for 4.5 ps, cooled it to 1400 K in 9 ps and then to 100 K, and relaxed it. r²SCAN in VASP at 420 eV (PAW, Γ point, dipole correction) then relaxed it for up to 12 steps, towards 0.12 eV/Å. Atoms tagged 0 stayed where the potentials put them, and those tagged 2 moved as one body. A threshold shift is the vacuum step of a blank, which is the same stack with a layer of HfO₂, less this stack's. The learned potential is poor for open 4f shells, so it melted Y in place of Eu, and only the DFT relaxation tells the two apart. There Eu is trivalent, with its 4f electrons held in the core, so their levels are left out of the gap. Our DFT code has no PAW file of Eu, Gd or Yb with 4f in the core, so VASP calculated these cells. The undoped ones are our DFT code's.", "check_against_measurements": "This method missed its check: for six elements, differences between mean shifts were 0.32 V off, where 0.25 was allowed and predicting no change gives 0.44. That supports a large change's direction, and not its size. The other quantities are unchecked. No measured shift was compared for Eu. No measured shift was compared for Ga.", "limits": "There is no silicon channel, gate metal or fixed charge, and the layer was put at the interface by hand. The potentials have no explicit long-range electrostatics. PET-MAD's energies favour large dipoles more than r²SCAN's do, so it probably exaggerates differences between layers. The slab's free faces can set its gap. The melt's height is fixed by an assumed volume for each oxide, which the added thickness mostly repeats.", "note": "This is one small glass. Its step scatters from glass to glass by 0.6 to 1.2 V, depending on the layer, so only the mean of many is a prediction. A state's shares are of its weight inside VASP's PAW spheres, and another division would give other shares.", "zero_of_the_shifts": "The blank only adds HfO₂ to HfO₂, which should shift nothing, yet its vacuum step lies 0.26 ± 0.05 V from that of the stack with no layer, for an unknown cause. So the zero of these shifts is unsure by about that much, and those from the blank were mostly more negative than the measured ones.", "threshold_shift_of_all_cells_V": {"mean": -0.338, "standard_error": 0.074, "cells": 128, "mean_from_the_stack_with_no_layer": -0.073}, "r2SCAN": {"vacuum_step_hafnia_less_silica_eV": -0.901, "slab_gap_eV": 4.343, "highest_filled_state_shares": {"Si": 0.0, "O": 0.96, "Hf": 0.01, "Ga": 0.01, "Eu": 0.02}, "lowest_empty_state_shares": {"Si": 0.02, "O": 0.35, "Hf": 0.23, "Ga": 0.21, "Eu": 0.19}, "threshold_shift_V": -0.495, "largest_force_left_eV_per_angstrom": 0.12, "dopants": {"Eu": {"effective_coordination_number": 5.46, "oxygen_bond_angstrom": 2.295, "share_of_its_oxygens_on_Si": 0.44, "share_of_its_oxygens_on_Hf": 0.56}, "Ga": {"effective_coordination_number": 3.74, "oxygen_bond_angstrom": 1.855, "share_of_its_oxygens_on_Si": 0.14, "share_of_its_oxygens_on_Hf": 0.71}}, "Si_O_Si_bridges": 43, "oxygens_on_one_Si": 10, "O_O_bonds": 0}, "structure_from_the_learned_potentials": {"cell_angstrom": [10.5, 10.5, 29.0], "elements": "Si O O Si O O O O O O O O O O Si O O O O Si O Si O Si O O O Si O O Si O Si Si O O O O O Si O O Si Si Si Si Si O O O O O O Si Si O O O Si Si Si Si O O O O O O Si Si O O O O Hf O O Hf Hf O O Hf O O O O O Hf Hf O O Hf Hf O O Hf O O O O O Hf O O O Hf Hf Hf O O Hf O O O Hf O O O O O O O O Hf O Hf Hf Hf Hf O O O O O O O O Hf Hf Hf Hf O O O Ga Eu O Eu O O Eu O O Eu O O Ga Eu O O O O Eu O", "tags": "10011111001101001000000010101101100110010001010000011001001111001111100122122122222111111222112121112121222112121222112211221121211122121222111111111111111111111111", "positions_angstrom": [[5.549, 5.313, 10.009], [6.033, 1.217, 6.364], [3.886, 8.082, 8.68], [3.833, 4.418, 12.319], [0.992, 1.507, 12.394], [0.67, 6.578, 11.94], [10.276, 0.684, 9.656], [6.859, 4.504, 10.509], [4.447, 2.524, 8.091], [1.002, 2.716, 5.328], [4.992, 4.152, 13.434], [8.531, 2.694, 12.068], [8.086, 0.843, 8.05], [1.433, 7.772, 9.789], [3.244, 1.565, 8.621], [6.092, 9.52, 7.897], [3.03, 5.772, 12.774], [9.304, 9.105, 8.099], [6.905, 5.936, 6.093], [1.547, 9.244, 5.931], [5.449, 5.414, 8.343], [9.769, 4.477, 8.56], [0.288, 3.91, 7.46], [2.596, 6.413, 6.054], [8.43, 1.294, 15.021], [10.462, 9.365, 5.652], [8.196, 9.926, 10.312], [6.982, 0.121, 7.067], [5.611, 1.663, 14.456], [4.311, 4.547, 10.766], [2.14, 1.703, 5.942], [8.889, 5.253, 11.991], [5.666, 8.208, 11.459], [4.805, 9.402, 8.868], [7.857, 9.764, 5.998], [9.065, 3.558, 9.681], [2.424, 8.417, 12.626], [8.753, 5.523, 7.87], [1.642, 5.239, 5.456], [2.476, 1.679, 11.754], [5.622, 3.816, 6.192], [9.032, 7.354, 6.036], [8.516, 5.862, 6.306], [5.113, 3.163, 14.744], [4.952, 2.414, 6.54], [8.584, 8.63, 11.238], [9.152, 8.893, 6.464], [4.192, 6.049, 6.035], [2.104, 0.169, 5.39], [2.278, 7.878, 5.349], [9.487, 4.816, 5.445], [2.718, 1.818, 10.138], [9.324, 7.511, 10.347], [5.515, 5.344, 6.708], [2.284, 7.912, 8.432], [5.359, 9.384, 10.383], [2.138, 6.531, 7.609], [2.01, 1.713, 7.579], [9.067, 10.442, 8.97], [1.909, 6.926, 12.955], [0.27, 6.782, 10.351], [8.323, 4.028, 11.117], [3.814, 0.082, 8.458], [1.738, 9.137, 7.535], [0.237, 5.435, 9.514], [0.478, 2.784, 16.021], [5.413, 6.796, 10.707], [3.376, 0.402, 12.238], [3.507, 9.548, 13.122], [0.465, 4.179, 5.87], [3.65, 2.209, 5.593], [4.902, 8.711, 12.809], [7.439, 10.106, 23.606], [2.191, 3.095, 23.623], [2.538, 8.328, 19.559], [2.192, 10.099, 23.611], [4.635, 6.592, 23.672], [10.318, 6.563, 18.454], [6.064, 3.095, 22.132], [9.879, 3.099, 23.669], [7.439, 3.102, 23.599], [0.819, 10.1, 22.14], [9.88, 6.602, 23.663], [3.617, 6.662, 19.828], [5.968, 9.866, 16.066], [3.804, 5.066, 17.94], [8.928, 3.216, 19.439], [2.63, 1.351, 19.593], [7.44, 5.4, 16.171], [2.191, 6.602, 23.622], [4.635, 3.09, 23.667], [0.821, 3.101, 22.148], [5.064, 6.6, 18.315], [6.337, 10.182, 19.897], [10.204, 4.85, 21.854], [10.408, 10.119, 18.191], [2.228, 8.347, 21.66], [1.103, 10.012, 19.87], [3.625, 3.077, 19.588], [1.108, 3.088, 19.977], [7.476, 8.349, 21.655], [2.488, 4.837, 19.522], [10.202, 8.351, 21.848], [6.544, 8.334, 18.05], [2.23, 4.852, 21.667], [8.734, 8.35, 23.237], [3.483, 1.342, 23.245], [5.166, 10.09, 18.208], [1.003, 4.876, 18.095], [7.477, 4.857, 21.65], [0.017, 3.025, 18.081], [4.634, 10.092, 23.67], [8.821, 4.849, 14.79], [9.88, 10.1, 23.662], [8.73, 1.35, 23.234], [7.474, 1.35, 21.648], [1.332, 7.903, 17.949], [6.315, 6.611, 19.999], [10.203, 1.353, 21.85], [4.948, 1.343, 21.848], [1.077, 6.583, 20.067], [6.431, 4.971, 18.028], [4.953, 4.846, 21.857], [3.483, 8.342, 23.245], [1.34, 1.46, 18.074], [7.702, 4.833, 19.573], [8.731, 4.85, 23.237], [7.78, 1.412, 19.426], [6.065, 10.096, 22.137], [5.701, 6.653, 16.245], [3.686, 10.053, 19.734], [8.861, 10.149, 19.766], [2.227, 1.354, 21.66], [4.951, 8.344, 21.854], [8.874, 6.574, 19.868], [7.441, 6.601, 23.616], [9.507, 9.133, 12.442], [0.822, 6.6, 22.145], [6.07, 6.596, 22.142], [3.486, 4.843, 23.25], [7.857, 8.398, 19.591], [9.289, 1.281, 17.932], [6.43, 3.077, 19.939], [2.919, 3.096, 12.413], [6.806, 0.978, 15.677], [9.349, 6.628, 13.588], [1.163, 6.973, 14.409], [2.281, 1.387, 16.014], [1.0, 10.021, 16.415], [6.279, 3.798, 15.727], [2.225, 8.345, 15.998], [3.848, 1.096, 17.713], [7.226, 8.072, 11.917], [5.004, 3.177, 17.828], [6.532, 1.309, 17.713], [3.909, 8.384, 17.764], [6.67, 8.224, 16.083], [9.534, 2.884, 14.363], [8.033, 7.29, 15.306], [3.204, 9.872, 14.684], [3.795, 3.046, 15.699], [8.908, 5.215, 17.623], [9.64, 0.814, 11.68], [9.312, 8.353, 18.028]]}, "structure_after_r2SCAN": {"cell_angstrom": [10.5, 10.5, 29.0], "elements": "Si O O Si O O O O O O O O O O Si O O O O Si O Si O Si O O O Si O O Si O Si Si O O O O O Si O O Si Si Si Si Si O O O O O O Si Si O O O Si Si Si Si O O O O O O Si Si O O O O Hf O O Hf Hf O O Hf O O O O O Hf Hf O O Hf Hf O O Hf O O O O O Hf O O O Hf Hf Hf O O Hf O O O Hf O O O O O O O O Hf O Hf Hf Hf Hf O O O O O O O O Hf Hf Hf Hf O O O Ga Eu O Eu O O Eu O O Eu O O Ga Eu O O O O Eu O", "tags": "10011111001101001000000010101101100110010001010000011001001111001111100122122122222111111222112121112121222112121222112211221121211122121222111111111111111111111111", "positions_angstrom": [[5.512, 5.259, 9.976], [6.033, 1.217, 6.364], [3.886, 8.082, 8.68], [3.919, 4.264, 12.201], [0.918, 1.549, 12.378], [0.846, 6.463, 11.835], [10.197, 0.634, 9.814], [6.866, 4.568, 10.506], [4.447, 2.524, 8.091], [1.002, 2.716, 5.328], [5.226, 4.043, 13.125], [8.365, 2.576, 11.906], [8.086, 0.843, 8.05], [1.432, 7.782, 9.779], [3.244, 1.565, 8.621], [6.092, 9.52, 7.897], [3.174, 5.624, 12.722], [9.304, 9.105, 8.099], [6.905, 5.936, 6.093], [1.547, 9.244, 5.931], [5.449, 5.414, 8.343], [9.769, 4.477, 8.56], [0.288, 3.91, 7.46], [2.596, 6.413, 6.054], [8.751, 1.111, 14.399], [10.462, 9.365, 5.652], [8.157, 9.778, 10.296], [6.982, 0.121, 7.067], [5.97, 1.58, 14.038], [4.284, 4.394, 10.624], [2.14, 1.703, 5.942], [9.079, 5.035, 11.907], [5.656, 8.102, 11.38], [4.805, 9.402, 8.868], [7.857, 9.764, 5.998], [9.007, 3.517, 9.578], [2.522, 8.274, 12.787], [8.753, 5.523, 7.87], [1.642, 5.239, 5.456], [2.398, 1.626, 11.692], [5.622, 3.816, 6.192], [9.032, 7.354, 6.036], [8.516, 5.862, 6.306], [5.433, 3.044, 14.406], [4.952, 2.414, 6.54], [8.56, 8.442, 11.139], [9.152, 8.893, 6.464], [4.192, 6.049, 6.035], [2.104, 0.169, 5.39], [2.278, 7.878, 5.349], [9.487, 4.816, 5.445], [2.666, 1.843, 10.104], [9.359, 7.348, 10.285], [5.515, 5.344, 6.708], [2.284, 7.912, 8.432], [5.382, 9.334, 10.365], [2.138, 6.531, 7.609], [2.01, 1.713, 7.579], [9.048, 10.43, 9.007], [2.034, 6.735, 12.91], [0.341, 6.702, 10.298], [8.3, 3.937, 11.024], [3.814, 0.082, 8.458], [1.738, 9.137, 7.535], [0.316, 5.35, 9.487], [0.684, 2.786, 15.723], [5.239, 6.716, 10.684], [3.241, 0.258, 12.051], [3.592, 9.51, 13.016], [0.465, 4.179, 5.87], [3.65, 2.209, 5.593], [4.974, 8.673, 12.739], [7.718, 10.047, 23.199], [2.47, 3.036, 23.216], [2.797, 8.294, 19.196], [2.47, 10.041, 23.204], [4.913, 6.533, 23.265], [10.541, 6.518, 18.119], [6.342, 3.036, 21.725], [10.157, 3.04, 23.262], [7.717, 3.044, 23.192], [1.097, 10.042, 21.732], [10.159, 6.544, 23.256], [3.858, 6.614, 19.459], [6.184, 9.832, 15.68], [3.995, 5.026, 17.569], [9.158, 3.161, 19.055], [2.879, 1.273, 19.209], [7.616, 5.362, 15.898], [2.47, 6.544, 23.215], [4.914, 3.031, 23.26], [1.099, 3.043, 21.741], [5.263, 6.545, 17.968], [6.598, 10.133, 19.496], [10.483, 4.791, 21.447], [10.639, 10.052, 17.837], [2.506, 8.289, 21.253], [1.371, 9.966, 19.503], [3.827, 3.025, 19.225], [1.347, 3.029, 19.593], [7.754, 8.291, 21.248], [2.707, 4.79, 19.137], [10.481, 8.292, 21.441], [6.735, 8.267, 17.681], [2.509, 4.794, 21.26], [9.012, 8.292, 22.83], [3.762, 1.284, 22.838], [5.408, 10.038, 17.834], [1.192, 4.824, 17.745], [7.756, 4.799, 21.243], [0.254, 2.955, 17.76], [4.913, 10.034, 23.263], [9.045, 4.812, 14.651], [10.159, 10.042, 23.255], [9.009, 1.291, 22.826], [7.753, 1.292, 21.241], [1.525, 7.911, 17.643], [6.576, 6.567, 19.614], [10.482, 1.295, 21.442], [5.226, 1.285, 21.441], [1.34, 6.519, 19.682], [6.623, 4.942, 17.695], [5.231, 4.788, 21.45], [3.762, 8.283, 22.838], [1.544, 1.366, 17.725], [7.951, 4.795, 19.194], [9.009, 4.791, 22.83], [8.037, 1.349, 19.037], [6.344, 10.037, 21.73], [5.81, 6.562, 15.883], [3.957, 9.991, 19.376], [9.11, 10.091, 19.371], [2.506, 1.296, 21.253], [5.23, 8.285, 21.447], [9.13, 6.535, 19.535], [7.719, 6.543, 23.209], [9.456, 8.854, 12.408], [1.1, 6.542, 21.738], [6.348, 6.538, 21.735], [3.765, 4.785, 22.843], [8.091, 8.339, 19.196], [9.52, 1.224, 17.544], [6.69, 3.007, 19.543], [2.99, 2.958, 12.427], [7.158, 0.872, 15.266], [9.51, 6.6, 13.427], [1.24, 6.704, 14.325], [2.48, 1.343, 15.648], [1.107, 9.941, 16.028], [6.58, 3.702, 15.389], [2.414, 8.256, 15.679], [4.078, 1.024, 17.388], [7.206, 7.836, 11.761], [5.245, 3.1, 17.48], [6.823, 1.207, 17.298], [4.132, 8.34, 17.412], [6.752, 8.145, 15.726], [9.856, 2.957, 13.985], [8.174, 7.232, 15.076], [3.426, 9.96, 14.544], [4.114, 2.918, 15.345], [9.082, 5.213, 17.341], [9.434, 0.628, 11.925], [9.525, 8.288, 17.666]]}, "run_times": ["melt and quench of 2 cells with the learned potential PET-MAD, 64 runs (164 atoms): 2,820 to 4,438 s each on 4 vCPUs (AMD EPYC, Intel Xeon).", "r²SCAN relaxation in VASP, 128 runs (164 atoms): 998 to 4,667 s each on 16 vCPUs (AMD EPYC, Intel Xeon).", "HSE06 single point in VASP, 4 runs (164 atoms): 1,735 to 1,908 s each on 16 vCPUs (AMD EPYC, Intel Xeon)."]}